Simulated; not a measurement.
{"formula": "SrMgAu2Al", "space_group": "I-4m2", "property": "orbital make-up of the electronic states", "method": {"name": "r²SCAN, with Löwdin's projections of the states", "program": "our DFT code", "known_error": "In our tests on 61 crystals, our DFT code and VASP agreed within 0.05 eV on a centre and 1 point on a share nine times in ten, but another choice of orbitals often changes a share by 10 to 60% of itself, and typically moves a centre by 0.1 eV, or by 0.3 for an early metal's d and 0.7 for a metal's p."}, "notes": ["Our DFT code projects the states on free atoms' orbitals, made orthogonal by Löwdin's method, and our own script averages over energy, so counts and shares are approximate.", "A shell's centre is the mean energy of the middle 80% of its filled states, over all its element's atoms, and its marks are the means around their 10% and 90% points. Its count includes its share of the bonds, so a formally empty shell has one too.", "Energies are from the Fermi level, and states are counted down to −12 eV, or −17 for Al 3p. A shell may have gaps between its marks, so its centre is a mean and needn't be a level. Weight in a distant band can pull a mark far out, and the centre too.", "Densities of states are of both spins, and are converged to about 5%, except beside narrow peaks and in dips. Those at the Fermi level are averaged over about 0.1 eV, so beside a steep edge they take in its tail.", "The rest of the states lies in shells that aren't named, such as most elements' outer s, or in no orbital, as between the atoms. Most metals' empty p shells aren't projected on, so their neighbours' counts and shares take in part of that weight.", "The empty d shell of Sr is projected on for the shares, and not for the counts.", "The d shell of Sr is wide enough to take in part of the neighbours' states, so its weight at the Fermi level can be too high.", "These states are calculated without spin–orbit coupling, which would split Au 5d."], "values": {"filled_shells": {"Au 5d": {"electrons_per_atom": 9.7, "centre_eV": -5.17, "lower_mark_eV": -5.9, "upper_mark_eV": -4.3}, "Al 3p": {"electrons_per_atom": 2.8, "centre_eV": -2.98, "lower_mark_eV": -6.2, "upper_mark_eV": -0.3}}, "states_at_the_fermi_level_per_eV_per_atom": 0.52, "mean_states_per_eV_per_atom_in_ranges_from_the_fermi_level": {"−1.5 to 0 eV": 0.39, "−0.3 to 0 eV": 0.43, "0 to 0.3 eV": 0.55, "0 to 1.5 eV": 0.44}, "shares_at_the_fermi_level_percent": {"Al 3p": 29, "Sr 4d": 28, "Au 5d": 6, "the rest": 37}, "states_at_the_fermi_level_per_eV_per_atom_of_its_element": {"Sr 4d": 0.72, "Au 5d": 0.082, "Al 3p": 0.76}}, "structure": {"cell": {"a": 4.358, "c": 11.826}, "sites": [["Sr", "2a", 0, 0, 0], ["Mg", "2c", 0, 0.5, 0.25], ["Au", "4e", 0, 0, 0.3794], ["Al", "2d", 0, 0.5, 0.75]], "relaxed_in": "r²SCAN", "starting_structure": "a calculated one from the Alexandria database"}, "ground_state": {"method": "r²SCAN", "program": "our DFT code", "energy_above_hull_meV_per_atom": 7, "magnetic_order": "none"}, "notes_on_the_results": {"notes": ["Within 1.5 eV of the Fermi level the density of states, per eV and atom and averaged over about 0.1 eV, is highest (0.55) at +0.15 eV. Within 1.5 eV of the Fermi level it is lowest (0.28) at the upper end of that range."]}, "run_times": {"this_property": ["Our DFT code, r²SCAN single point with density of states, 2 runs (5 atoms, 9×9×9 k-mesh, 16×16×16 k-mesh for the density of states): 56 to 57 s each on 4 vCPUs (AMD EPYC).", "Of these, the runs added for the analysis of the shells (methods run: r²SCAN) used 3.8 vCPU-minutes.", "Of these, the runs added for the analysis of the Fermi level (methods run: r²SCAN) used 3.7 vCPU-minutes.", "A calculation may also rest on runs that weren't added for it."]}}